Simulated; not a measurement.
{"formula": "Ta6Mn5Ru", "space_group": "Immm", "property": "plasma frequency and Fermi velocity", "method": {"name": "r²SCAN", "program": "The DFT code and BoltzTraP2 26.3.1", "known_error": "In our tests on 28 metals, its plasma frequencies missed the measured ones by 13% in the median and were mostly too high, most of all in the magnets Fe and FeSn, at 1.7 and 2.6 times the measured."}, "notes": ["BoltzTraP2 interpolated the bands from 484 irreducible k-points. The sums over the Fermi surface are at 300 K, without spin–orbit coupling. The plasma frequency is Drude's, unscreened. All electrons are taken to have one mean free path λ, which isn't calculated. Correlations that make electrons heavier are left out."], "values": {"plasma_frequency_eV": 4.21, "rms_fermi_velocity_1e5_m_per_s": 6.41, "resistivity_times_mean_free_path_1e-16_ohm_m2": 18.2, "lowest_plasma_frequency_eV": 4.01, "highest_plasma_frequency_eV": 4.31, "resistivity_times_mean_free_path_along_best_axis_1e-16_ohm_m2": 17.2, "resistivity_times_mean_free_path_along_worst_axis_1e-16_ohm_m2": 20.4}, "structure": {"cell": {"a": 4.335, "b": 6.132, "c": 12.992}, "sites": [["Ta", "4g", 0, 0.2437, 0], ["Ta", "8l", 0, 0.2531, 0.3307], ["Mn", "2b", 0, 0.5, 0.5], ["Mn", "4i", 0, 0, 0.1666], ["Mn", "4j", 0.5, 0, 0.3335], ["Ru", "2c", 0.5, 0.5, 0]], "relaxed_in": "r²SCAN", "starting_structure": "a calculated one from the Alexandria database"}, "ground_state": {"method": "r²SCAN", "program": "dft", "energy_above_hull_meV_per_atom": 0, "magnetic_order": "none"}, "notes_on_the_results": {"notes": ["The plasma frequency is 4.31 eV along b, 4.30 along c and 4.01 along a, with a root mean square of 4.21. On their own k-mesh, these sums have 0.24 states per eV and atom at the Fermi level.", "The resistivity times λ is 17.2 × 10⁻¹⁶ Ω m² along b, 17.4 along c and 20.4 along a, with a harmonic mean of 18.2."]}, "run_times": {"this_property": ["r²SCAN single point with band energies, 5 runs (12 atoms, 243 k-points): from 10 s (bands at 77 k-points) to 22 s (bands at 320 k-points) on 16 vCPUs (AMD EPYC), summing to 85 s.", "BoltzTraP2, band interpolation and Boltzmann transport, 3 runs (12 atoms, 5 bands): from 4 s (77 irreducible k-points) to 8 s (484 irreducible k-points) on 4 vCPUs (AMD EPYC), summing to 16 s.", "Together these used 24 vCPU-minutes."]}}